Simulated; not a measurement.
{"formula": "LaIrF6", "space_group": "Fm-3m", "property": "Bader charges", "method": {"name": "r²SCAN, with Bader's analysis of the density", "program": "our DFT code", "known_error": "In our tests on over 100 crystals, our DFT code's and VASP's mean charges of an element differed by 0.01 e in the median, and by about 0.3 e at most, in perchlorates, where our DFT code's match a calculation with all the electrons."}, "notes": ["A Bader charge is not an oxidation state: in a salt it's usually smaller, and in an alloy it also counts how the atoms share the space.", "Our own script averages the atoms' charges, and gives any maximum of the density on a bond between two like atoms of a non-metal or metalloid to those atoms.", "The values leave out spin–orbit coupling.", "The remaining notes are on the crystal's structure and ground state.", "In our tests on compounds of Rh, Ir, Pd, Pt or Au with oxygen or a halogen, the gap in r²SCAN was typically 30 to 50% narrower than HSE06's, which may itself be too wide.", "With spin–orbit coupling a gap in r²SCAN is usually too narrow, so it needn't be nearer the real one than the gap without."], "structure": {"cell": {"a": 8.646}, "sites": [["La", "4a", 0, 0, 0], ["Ir", "4b", 0.5, 0.5, 0.5], ["F", "24e", 0.2685, 0, 0]], "relaxed_in": "r²SCAN", "starting_structure": "a calculated one from the Alexandria database"}, "values": {"mean_charges_e": {"La": 2.4, "Ir": 1.82, "F": -0.7}, "mean_basin_volumes_Å3": {"La": 19.7, "Ir": 14.2, "F": 16.5}}, "ground_state": {"method": "r²SCAN", "program": "our DFT code", "energy_above_hull_meV_per_atom": 105, "magnetic_order": "none"}, "notes_on_the_results": {"notes": ["The basins leave out 18% of the cell, where the density is under 0.001 electrons per bohr³."]}, "run_times": {"this_property": ["Our DFT code, r²SCAN single point with Bader charges (8 atoms, 6×6×6 k-mesh): 7 s on 4 vCPUs (AMD EPYC)."]}}